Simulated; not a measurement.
{"formula": "Cr2Ta2O11", "space_group": "R-3m", "property": "effective masses", "method": {"name": "r²SCAN+rVV10 without spin–orbit coupling or phonons, as the bare bands' conductivity masses, averaged over each edge's carriers at 300 K", "program": "The DFT code and BoltzTraP2 26.3.1", "known_error": "We have no test on bands as narrow as its holes', whose masses depend strongly on the functional, and whose real carriers often hop as small polarons, while in our tests the electrons' masses of 12 semiconductors were 8% off HSE06's."}, "notes": ["A carrier's mass is the harmonic mean over directions.", "The distance to the next band is the least at one k-point, among the states within 0.1 eV of the edge.", "Spin–orbit coupling on its heavy atoms can change the masses markedly.", "Values are capped at 50 mₑ. A heavier mass is only rough, and the interpolation's noise can make it far too light.", "Coordinates of k are in the reciprocal axes of the conventional cell.", "The remaining notes are on the crystal's structure and ground state.", "The gap in r²SCAN+rVV10 is typically 20 to 30% too narrow, by our tests."], "caution": "Some of these results are doubtful; see the notes after them.", "values": {"electron_mass_mₑ": 1.5, "electron_masses_by_direction_mₑ": {"in the ab plane": 1.0, "along c": "over 50"}, "electron_density_of_states_mass_mₑ": 4.3, "effective_density_of_conduction_states_at_300_K_per_cm3": 2.2e+20, "conduction_bottom_at": "zone-boundary point k = (0, 0, 1.5)", "distance_to_the_next_conduction_band_eV": 0.0, "hole_mass_mₑ": 3.1, "hole_masses_by_direction_mₑ": {"in the ab plane": 2.3, "along c": 8.4}, "hole_density_of_states_mass_mₑ": 11, "effective_density_of_valence_states_at_300_K_per_cm3": 9e+20, "valence_top_at": "zone-boundary point k = (0, 0, 1.5)", "distance_to_the_next_valence_band_eV": 0.0}, "structure": {"cell": {"a": 5.527, "c": 23.794}, "sites": [["Cr", "6c", 0, 0, 0.3815], ["Ta", "6c", 0, 0, 0.1236], ["O", "6c", 0, 0, 0.3157], ["O", "9d", 0.5, 0, 0.5], ["O", "18h", 0.1645, 0.8355, 0.5957]], "relaxed_in": "r²SCAN+rVV10", "starting_structure": "a calculated one from the Open Quantum Materials Database"}, "ground_state": {"method": "r²SCAN+rVV10", "program": "dft", "energy_above_hull_meV_per_atom": 0, "magnetic_order": "none"}, "notes_on_the_results": {"notes": ["Electrons, whose edge lies at the zone-boundary point k = (0, 0, 1.5): 1.03 mₑ in the ab plane and 55 along c, with a harmonic mean of 1.52. Their density-of-states mass, with all bands and valleys, is 4.30 mₑ. Two bands meet at the edge.", "With spin–orbit coupling the conduction bottom is at Γ, so the electrons' masses may differ from these."]}, "run_times": {"this_property": ["r²SCAN+rVV10 single point with band energies, 2 runs (15 atoms, 49 k-points): 7 s (bands at 21 k-points) and 9 s (bands at 35 k-points) on 4 vCPUs (AMD EPYC).", "r²SCAN+rVV10 single point with band energies, 4 runs (15 atoms, 49 k-points): from 9 s (bands at 202 k-points) to 16 s (bands at 320 k-points) on 16 vCPUs (AMD EPYC), summing to 46 s.", "BoltzTraP2, band interpolation and Boltzmann transport (15 atoms, 7 bands, 486 irreducible k-points): 15 s on 4 vCPUs (Intel Xeon).", "Together these used 14 vCPU-minutes."]}}